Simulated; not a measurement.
{"formula": "ZnMnAl4Se8", "space_group": "C2", "property": "phonon spectrum", "method": {"name": "harmonic phonons by finite displacements in r²SCAN", "program": "The DFT code for the forces and phonopy 4.13 for the interpolation, with our own scripts for the force constants and sums", "known_error": "In our tests of r²SCAN on magnetic insulators, mostly with a U, the highest optical frequency at Γ, without any longitudinal shift, was typically 1% from the measured one and at worst 35% (17 crystals), and the entropy, which lacks the spins' part, up to 22% too low (4)."}, "notes": ["The force constants are from frozen waves at 8 distinct wavevectors, on a superlattice that is at least 13 Å across.", "Its magnetic state has less symmetry than its space group, as has any distortion that comes with it, which can split modes, and where it makes two kinds of one named point, the softer is listed.", "The LO–TO splitting is from Born charges and ε∞ found by perturbation theory with PBEsol+U, on the crystal as relaxed in PBEsol+U, with a U of 3.9 eV on Mn, so the longitudinal modes and the highest frequency are less sure than the rest.", "The optical frequencies at Γ are without the shift of the longitudinal modes.", "The sums over the modes are given whether or not the crystal survives to each temperature, and leave out anharmonicity, thermal expansion and the spins' part.", "An instability between the calculated wavevectors could be missed, as could a weak one to a uniform strain.", "The Debye temperature is that of a Debye spectrum with the same mean frequency, and can lie far from the usual one, which rests on the sound waves.", "The dispersion's lines are in the reciprocal axes of the conventional cell, and run from Γ up to the wave that doubles the primitive cell. A point with * is interpolated, which is least sure for the lowest branches, and can make a real mode imaginary. At ζ = 0 the longitudinal modes have their shift for that direction. The moments make some equivalent directions unlike. Each line is only one of those, and its indices don't say which.", "Wavevectors q are in the reciprocal axes of the conventional cell. After ≡ comes the shortest equivalent one.", "The remaining notes are on the crystal's structure and ground state.", "r²SCAN can choose the wrong magnetic order, or give one to a crystal that really has none."], "caution": "The crystal's structure or ground state is in some doubt; see the notes after the results.", "structure": {"cell": {"a": 7.966, "b": 10.873, "c": 7.969, "beta": 89.98}, "sites": [["Zn", "2a", 0, 0, 0], ["Mn", "2b", 0, 0.5009, 0.5], ["Al", "2a", 0, 0.5012, 0], ["Al", "2b", 0, 0.9996, 0.5], ["Al", "4c", 0.2494, 0.7504, 0.247], ["Se", "4c", 0.0031, 0.1305, 0.2554], ["Se", "4c", 0.0057, 0.6341, 0.7608], ["Se", "4c", 0.2402, 0.8665, 0.5027], ["Se", "4c", 0.2437, 0.3704, 0.0057]], "relaxed_in": "r²SCAN", "starting_structure": "a guess, made by putting other elements into another crystal's structure, and relaxing or resizing it with learned potentials"}, "values": {"has_imaginary_modes": false, "highest_frequency_cm-1": 397, "optical_frequencies_at_gamma_cm-1": [55, 60, 67, 68, 80, 81, 82, 82, 101, 105, 112, 126, 126, 134, 136, 138, 167, 184, 184, 190, 195, 198, 209, 212, 216, 220, 231, 319, 321, 334, 334, 348, 354, 364, 368, 368, 373, 374, 391], "highest_longitudinal_frequency_at_gamma_cm-1": 393, "frequencies_at_zone_boundary_cm-1": {"q = (0, 0, 1/2)": [37, 40, 54, 58, 66, 69, 74, 79, 82, 83, 94, 95, 109, 112, 118, 121, 136, 138, 144, 144, 182, 182, 187, 198, 205, 207, 209, 218, 224, 232, 319, 319, 339, 339, 350, 352, 360, 363, 373, 374, 393, 394], "q = (1/2, 1/2, 0)": [43, 46, 50, 53, 74, 76, 77, 80, 85, 86, 98, 100, 107, 109, 112, 115, 133, 134, 150, 152, 176, 179, 186, 196, 197, 203, 212, 218, 226, 231, 321, 323, 335, 338, 351, 355, 364, 367, 377, 379, 393, 394], "q = (1/2, 1/2, 1/2)": [50, 53, 65, 68, 74, 74, 79, 81, 92, 93, 99, 100, 105, 106, 119, 120, 134, 134, 148, 150, 164, 164, 187, 197, 200, 207, 208, 217, 229, 230, 322, 322, 333, 334, 355, 357, 358, 361, 372, 373, 396, 397], "q = (1, 0, 0) ≡ (0, 1, 0)": [55, 59, 65, 66, 67, 68, 79, 80, 82, 82, 83, 100, 100, 101, 103, 112, 114, 138, 146, 167, 182, 184, 188, 195, 198, 203, 209, 218, 219, 232, 318, 328, 328, 348, 354, 360, 364, 374, 382, 391, 392, 392], "q = (1, 0, 1/2) ≡ (0, 1, 1/2)": [59, 61, 63, 64, 71, 72, 80, 83, 89, 89, 97, 98, 99, 103, 107, 109, 130, 131, 160, 162, 174, 180, 181, 184, 194, 204, 209, 219, 226, 231, 321, 325, 334, 335, 356, 357, 367, 372, 382, 386, 391, 391]}, "dispersion_cm-1": {"(ζ, 0, 0)": {"ζ = 0": [0, 0, 0, 55, 60, 67, 68, 80, 81, 82, 83, 101, 105, 112, 126, 126, 134, 136, 138, 167, 184, 184, 192, 195, 199, 209, 212, 218, 222, 231, 319, 321, 334, 344, 348, 355, 364, 368, 373, 374, 391, 393], "ζ = 1/2*": [40, 58, 61, 65, 69, 72, 77, 81, 83, 88, 95, 97, 100, 106, 109, 117, 130, 135, 144, 161, 176, 181, 184, 191, 200, 208, 211, 219, 226, 231, 320, 324, 335, 339, 350, 357, 363, 367, 373, 385, 391, 392], "ζ = 1": [55, 59, 65, 66, 67, 68, 79, 80, 82, 82, 83, 100, 100, 101, 103, 112, 114, 138, 146, 167, 182, 184, 188, 195, 198, 203, 209, 218, 219, 232, 318, 328, 328, 348, 354, 360, 364, 374, 382, 391, 392, 392]}, "(0, ζ, 0)": {"ζ = 0": [0, 0, 0, 55, 60, 67, 68, 80, 81, 82, 82, 102, 105, 112, 126, 126, 136, 137, 138, 167, 184, 184, 190, 195, 198, 211, 212, 216, 220, 235, 319, 334, 334, 348, 354, 354, 364, 367, 368, 374, 382, 391], "ζ = 1/2*": [37, 42, 59, 61, 63, 67, 72, 80, 81, 83, 90, 91, 96, 97, 115, 116, 122, 142, 146, 178, 183, 184, 189, 190, 198, 200, 214, 217, 220, 234, 318, 328, 332, 348, 356, 357, 363, 374, 380, 382, 382, 391], "ζ = 1": [55, 59, 65, 66, 67, 68, 79, 80, 82, 82, 83, 100, 100, 101, 103, 112, 114, 138, 146, 167, 182, 184, 188, 195, 198, 203, 209, 218, 219, 232, 318, 328, 328, 348, 354, 360, 364, 374, 382, 391, 392, 392]}, "(0, 0, ζ)": {"ζ = 0": [0, 0, 0, 55, 60, 67, 68, 80, 81, 82, 83, 101, 105, 112, 126, 126, 134, 136, 138, 167, 184, 185, 191, 195, 200, 209, 212, 217, 223, 231, 319, 321, 334, 345, 348, 354, 364, 368, 373, 374, 391, 393], "ζ = 1/4*": [20, 29, 42, 52, 66, 69, 72, 80, 82, 85, 87, 95, 101, 117, 121, 124, 135, 137, 139, 158, 181, 187, 189, 195, 204, 208, 210, 218, 224, 231, 319, 320, 335, 344, 347, 355, 361, 368, 370, 376, 390, 394], "ζ = 1/2": [37, 40, 54, 58, 66, 69, 74, 79, 82, 83, 94, 95, 109, 112, 118, 121, 136, 138, 144, 144, 182, 182, 187, 198, 205, 207, 209, 218, 224, 232, 319, 319, 339, 339, 350, 352, 360, 363, 373, 374, 393, 394]}}, "density_of_states": {"bin_width_cm-1": 20, "percent_of_modes": [0, 1, 5, 11, 12, 8, 6, 4, 4, 8, 8, 5, 0, 0, 0, 1, 7, 6, 8, 6]}, "mean_frequency_cm-1": 195, "mean_frequency_by_element_cm-1": {"Zn": 138, "Mn": 164, "Al": 312, "Se": 148}, "debye_temperature_of_the_mean_frequency_K": 375, "widest_gap_cm-1": 83, "branch_groups": [{"branches": 30, "range_cm-1": [0, 235], "kinetic_energy_percent": {"Se": 73}}, {"branches": 12, "range_cm-1": [318, 397], "kinetic_energy_percent": {"Al": 82, "Se": 18}}], "zero_point_energy_meV_per_atom": 36.3, "vibrational_free_energy_meV_per_atom": {"50 K": 36, "100 K": 32, "200 K": 13, "298 K": -16, "600 K": -146, "1000 K": -378}, "vibrational_entropy_J_per_K_mol_atoms": {"50 K": 4.1, "100 K": 11.6, "200 K": 23.8, "298 K": 32.5, "600 K": 49.1, "1000 K": 61.6}, "isochoric_heat_capacity_J_per_K_mol_atoms": {"50 K": 7.4, "100 K": 14.3, "200 K": 20.6, "298 K": 22.7, "600 K": 24.3, "1000 K": 24.7}, "isochoric_specific_heat_at_298_K_J_per_g_K": 0.37, "mean_on_site_force_constant_N_per_m": {"Zn": 89, "Mn": 105, "Al": 172, "Se": 134}, "rms_displacement_along_one_axis_at_298_K_Å": {"Zn": 0.116, "Mn": 0.118, "Al": 0.103, "Se": 0.105}, "rms_displacement_along_one_axis_at_0_K_Å": {"Zn": 0.049, "Mn": 0.051, "Al": 0.052, "Se": 0.044}, "rms_displacement_by_axis_at_298_K_Å": {"Zn": {"a": 0.115, "b": 0.12, "c": 0.113}, "Mn": {"a": 0.115, "b": 0.126, "c": 0.113}, "Al": {"a": 0.105, "b": 0.1, "c": 0.103}, "Se": {"a": 0.105, "b": 0.105, "c": 0.103}}}, "ground_state": {"method": "r²SCAN", "program": "dft", "energy_above_hull_meV_per_atom": 1, "magnetic_order": "antiferromagnetic"}, "notes_on_the_results": {"notes": ["The zone's boundary is listed only where a wave doubles the cell. The softest mode there has 71% of its kinetic energy on Se, 15% on Zn and 13% on Al, and moves the atoms mostly along a.", "The forces are those of its calculated antiferromagnetic order at 0 K.", "The remaining notes are on the crystal's structure and ground state.", "Without a U, the gap in r²SCAN of a compound with moments on an open d shell can be several times too narrow."]}, "run_times": {"this_property": ["r²SCAN single point, 379 runs (spin-polarised): from 18 s (28 atoms, 32 k-points) to 3.0 min (56 atoms, 16 k-points) on 16 vCPUs, summing to 6.8 h.", "PBEsol+U single point, 2 runs (28 atoms, spin-polarised): 24 s (16 k-points) and 60 s (72 k-points) on 16 vCPUs (Intel Xeon).", "PBEsol+U relaxation (28 atoms, 16 k-points, spin-polarised, 5 steps): 32 s on 16 vCPUs (Intel Xeon).", "PBEsol+U single point with band energies, 3 runs (28 atoms, 72 k-points, spin-polarised): from 60 s (bands at 30 k-points) to 2.2 min (bands at 86 k-points) on 16 vCPUs, summing to 5.2 min.", "PBEsol+U DFPT permittivity and Born charges with their ground state (28 atoms, 24 k-points, further k-points of its own for the field's response, spin-polarised): 7.9 min on 16 vCPUs (AMD EPYC).", "phonopy, phonon spectrum and thermal properties from given force constants (14 atoms): 4 s on 4 vCPUs (AMD EPYC).", "phonopy, phonon density of states from given force constants (14 atoms): 2 s on 4 vCPUs (AMD EPYC).", "phonopy, phonon dispersion from given force constants (14 atoms): 1 s on 4 vCPUs (AMD EPYC).", "Together these used 113 vCPU-hours."]}}